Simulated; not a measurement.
{"formula": "SrFe2F6", "space_group": "C2/m", "property": "effective masses", "method": {"name": "r²SCAN+U without spin–orbit coupling or phonons, as the bare bands' conductivity masses, averaged over each edge's carriers at 300 K", "program": "The DFT code and BoltzTraP2 26.3.1"}, "notes": ["A carrier's mass is the harmonic mean over directions.", "The distance to the next band is the least at one k-point, among the states within 0.1 eV of the edge.", "The moments are held in their order, which a real crystal may have lost at 300 K. Another order, even of nearly the same energy, can halve or double a heavy mass.", "Values are capped at 50 mₑ. A heavier mass is only rough, and the interpolation's noise can make it far too light.", "These masses can depend strongly on the U, and with the same U two codes differed by a quarter in one of our tests. Real carriers in such a crystal may hop as small polarons, which are left out.", "The remaining notes are on the crystal's structure and ground state.", "In our tests on five chlorides and bromides, the gap in r²SCAN with a U was up to 1.5 eV too narrow. We have tested no fluoride, whose gap may be several eV too narrow.", "r²SCAN+U can choose the wrong magnetic order, or give one to a crystal that really has none."], "caution": "Some of these results are doubtful; see the notes after them.", "structure": {"cell": {"a": 10.502, "b": 4.144, "c": 7.421, "beta": 120.88}, "sites": [["Sr", "2a", 0, 0, 0], ["Fe", "4i", 0.1758, 0, 0.5911], ["F", "4i", 0.0166, 0, 0.6858], ["F", "4i", 0.2759, 0, 0.3984], ["F", "4i", 0.3495, 0, 0.8787]], "relaxed_in": "r²SCAN+U (U = 2.5 eV on Fe)", "starting_structure": "a calculated one from the Alexandria database"}, "values": {"electron_mass_mₑ": 0.63, "electron_masses_by_direction_mₑ": {"at 13° from a": 0.58, "along b": 0.6, "at 13° from the normal to the ab plane": 0.73}, "electron_density_of_states_mass_mₑ": 0.62, "effective_density_of_conduction_states_at_300_K_per_cm3": 1.2e+19, "distance_to_the_next_conduction_band_of_its_spin_eV": 0.59, "hole_mass_mₑ": "over 50", "hole_masses_by_direction_mₑ": {"along b": 48, "at 4° from a": "over 50", "at 4° from the normal to the ab plane": "over 50"}, "hole_density_of_states_mass_mₑ": 34, "effective_density_of_valence_states_at_300_K_per_cm3": 4.9e+21, "distance_to_the_next_valence_band_of_its_spin_eV": 0.06}, "ground_state": {"method": "r²SCAN+U", "program": "dft", "energy_above_hull_meV_per_atom": 49, "magnetic_order": "antiferromagnetic"}, "notes_on_the_results": {"notes": ["Holes: 48.5 mₑ along b, 820 at 4° from a and 11000 at 4° from the normal to the ab plane, with a harmonic mean of 140. Their density-of-states mass, with all bands and valleys, is 33.9 mₑ. At the edge's own wavevector, the next band of its spin lies 0.08 eV lower. Among the states within 0.1 eV of the edge, that vertical distance falls to about 0.06 eV.", "The magnetic cell is twice as large as the crystal's primitive cell. That folds the bands, so the next band can be the same one, brought from another wavevector."], "on_the_method": {"known_error": "We have no test on magnets or on bands as narrow as its holes', whose masses depend strongly on the functional and the U, and whose real carriers often hop as small polarons."}}, "run_times": {"this_property": ["r²SCAN+U single point with band energies, 6 runs (18 atoms, 144 k-points, spin-polarised): from 36 s (bands at 106 k-points) to 2.3 min (bands at 320 k-points) on 16 vCPUs (AMD EPYC), summing to 6.9 min.", "BoltzTraP2, band interpolation and Boltzmann transport (18 atoms, 6 bands, 478 irreducible k-points): 7 s on 4 vCPUs (Intel Xeon).", "Together these used 1.8 vCPU-hours."]}}